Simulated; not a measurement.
{"formula": "Sr2SnBi4", "space_group": "P-4m2", "property": "relaxed structure and formation energy", "method": {"name": "r²SCAN+rVV10", "program": "our DFT code"}, "notes": ["A learned potential took the relaxation's first steps, and DFT finished it. No distortion of lower symmetry was looked for, except any that an order of spins or orbitals brings, so the crystal may be unstable against one.", "The values with spin–orbit coupling rest on a further run, with no atom moved. All the others leave it out. In our tests on six compounds, our DFT code and VASP differed by 0.01 eV per atom on average in the coupling's effect on the formation energy.", "The hull is built from a list of measured and predicted phases of these elements, in the same method. Most of those were relaxed by a learned potential and then loosely by DFT, which in a few left the potential's cell as it was.", "Without spin–orbit coupling, which lowers free atoms of Tl, Pb, Bi and Po, the cohesive energy is too high.", "A label such as Bi1 counts that element's sites, in the structure's order.", "The formation energy is relative to fcc Sr (ferromagnetic in r²SCAN+rVV10, unlike the real metal; the moments lower that metal by about 8 meV per Sr atom), grey Sn and rhombohedral Bi.", "Our list of phases has no other structure of this formula, so none was compared."], "structure": {"cell": {"a": 4.633, "c": 11.199}, "sites": [["Sr", "2g", 0, 0.5, 0.2608], ["Sn", "1a", 0, 0, 0], ["Bi", "1c", 0.5, 0.5, 0.5], ["Bi", "1d", 0, 0, 0.5], ["Bi", "2g", 0, 0.5, 0.8326]], "relaxed_in": "r²SCAN+rVV10", "before_relaxation": {"source": "a calculated one from the Alexandria database", "space_group": "P-4m2", "cell": {"a": 4.802, "c": 10.641}, "sites": [["Sr", "2g", 0, 0.5, 0.25], ["Sn", "1a", 0, 0, 0], ["Bi", "1c", 0.5, 0.5, 0.5], ["Bi", "1d", 0, 0, 0.5], ["Bi", "2g", 0, 0.5, 0.8189]]}}, "values": {"formation_energy_eV_per_atom": -0.543, "energy_above_hull_meV_per_atom": 80, "cohesive_energy_eV_per_atom": 3.05, "band_gap_eV": 0.0, "states_at_fermi_level_per_eV_per_atom": null, "unenhanced_sommerfeld_coefficient_mJ_per_K2_per_mol_of_atoms": null, "density_g_per_cm3": 7.8, "volume_Å3_per_atom": 34.34, "magnetic_order": "none", "formation_energy_with_spin_orbit_eV_per_atom": -0.556, "band_gap_with_spin_orbit_eV": 0.0, "states_at_fermi_level_with_spin_orbit_per_eV_per_atom": null, "dimensions_of_bonding": 3, "is_polar": false, "nearest_neighbours_Å": {"Sn–Bi": 2.98, "Bi–Bi": 3.28, "Sr–Bi": 3.44}, "neighbours": {"Sr": "8 Bi (4 at 3.44 and 4 at 3.54 Å) and 2 Sn at 3.73 Å", "Sn": "4 Bi at 2.98 Å and 4 Sr at 3.73 Å", "Bi1": "4 Bi at 3.28 Å and 4 Sr at 3.54 Å", "Bi2": "4 Bi at 3.28 Å and 4 Sr at 3.54 Å", "Bi3": "2 Sn at 2.98 Å (102° apart) and 4 Sr at 3.44 Å"}, "lowest_mixture_of_other_formulas": [{"formula": "SrBi2", "space_group": "P2_1/m", "share_of_atoms": 0.857, "formation_energy_eV_per_atom": -0.726, "structure_is_by_analogy": true}, {"formula": "Sn", "share_of_atoms": 0.143}], "energy_above_that_mixture_meV_per_atom": 80}, "notes_on_the_results": {"notes": ["No lower state came from starting with parallel or opposed spins.", "It has no gap, as the valence and conduction bands overlap, by at least 0.41 eV.", "With spin–orbit coupling it has no gap, as the valence and conduction bands overlap by at least 0.31 eV. Without it there is none, as they overlap by at least 0.41 eV. The two overlaps come from different k-points, so a change in them needn't all be the coupling's.", "No value is given for the states at the Fermi level or the Sommerfeld coefficient, since the k-mesh may be too coarse for them."], "on_the_method": {"known_error": "On compounds with a large volume per atom in our tests, it missed measured formation enthalpies by 0.06 eV per atom and volumes by 1.7% on average. Its competing phases and elements may have used any of our builds. Put on one zero, their energies agreed within 0.13 meV per atom in nine of ten, but about one magnetic run in fifty ended in another state."}}, "run_times": {"relaxation_and_ground_state": ["The learned potential PET-MAD, first guess at the structure, which DFT may not use (7 atoms): 11 s on 4 vCPUs (Intel Xeon).", "Our DFT code, r²SCAN+rVV10 single point, 5 runs (7 atoms): from 17 s (36 k-points, spin-polarised) to 40 s (128 k-points, spin-polarised, light settings) on 4 vCPUs (Intel Xeon), summing to 2.2 min.", "Our DFT code, r²SCAN+rVV10 single point, 3 runs (14 atoms, 64 k-points, spin-polarised, light settings): 6 to 18 s each on 16 vCPUs, summing to 39 s.", "Our DFT code, r²SCAN+rVV10 relaxation (7 atoms, 192 k-points, 5 steps): 16 s on 16 vCPUs (Intel Xeon).", "Our DFT code, r²SCAN+rVV10 single point with band energies, 2 runs (7 atoms, 196 k-points): 14 s (bands at 101 k-points) and 19 s (bands at 289 k-points) on 16 vCPUs (Intel Xeon).", "Our DFT code, r²SCAN+rVV10 single point with band energies, 2 runs (7 atoms, 196 k-points): 23 s (bands at 16 k-points) and 26 s (bands at 18 k-points) on 4 vCPUs (Intel Xeon).", "Our DFT code, r²SCAN+rVV10 single point with density of states (7 atoms, 147 k-points, 1,176-point k-mesh for the density of states): 14 s on 16 vCPUs (Intel Xeon).", "Our DFT code, r²SCAN+rVV10+SOC single point with density of states (7 atoms, 147 k-points, 1,176-point k-mesh for the density of states): 57 s on 16 vCPUs (Intel Xeon).", "Our DFT code, r²SCAN+rVV10+SOC single point with band energies (7 atoms, 147 k-points, bands at 13 k-points): 20 s on 16 vCPUs (Intel Xeon).", "Together these used 61 vCPU-minutes."]}}